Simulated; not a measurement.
{"formula": "Ag2MgF4", "space_group": "I4/mmm", "property": "lattice thermal conductivity", "of": {"temperature_K": 300}, "method": {"name": "harmonic phonons by finite displacements in r²SCAN", "program": "Our DFT code for the forces and phonopy 4.13 for the interpolation, with our own scripts for the force constants and sums", "known_error": "In our tests of r²SCAN, 11 of 136 crystals with a measured structure had an imaginary mode, and in 7 crystals whose lowest mode was at 20i to 73i cm⁻¹, VASP's lay within 9 cm⁻¹ of it."}, "notes": ["Wavevectors q are in the reciprocal axes of the conventional cell.", "The remaining notes are on the crystal's structure and ground state.", "r²SCAN puts Cu's and Ag's filled d levels too high, so such a compound's gap is typically 1 to 2 eV too narrow, and can close."], "structure": {"cell": {"a": 3.872, "c": 12.28}, "sites": [["Ag", "4e", 0, 0, 0.3482], ["Mg", "2a", 0, 0, 0], ["F", "4c", 0, 0.5, 0], ["F", "4e", 0, 0, 0.1616]], "relaxed_in": "r²SCAN", "starting_structure": "a calculated one from the Alexandria database"}, "values": {"conductivity_W_per_m_K": null}, "ground_state": {"method": "r²SCAN", "program": "our DFT code", "energy_above_hull_meV_per_atom": 37, "magnetic_order": "none"}, "notes_on_the_results": {"notes": ["No conductivity was calculated, since the Boltzmann equation needs every phonon to be real.", "There are imaginary modes at 6 of the 10 wavevectors that were calculated. The lowest calculated mode is 109i cm⁻¹ at q = (1/2, 1/2, 0). It has 100% of its kinetic energy on F, and moves the atoms mostly perpendicular to c. F moves furthest. So the crystal would distort at 0 K, unless zero-point motion prevents it. Heat can make such a structure stable, which harmonic phonons can't show."]}, "run_times": {"this_property": ["Our DFT code, r²SCAN single point, 17 runs: from 9 s (7 atoms, 256 k-points) to 60 s (14 atoms, 128 k-points) on 4 vCPUs, summing to 11 min.", "Our DFT code, r²SCAN single point, 32 runs: from 11 s (14 atoms, 128 k-points) to 50 s (28 atoms, 64 k-points) on 16 vCPUs, summing to 14 min.", "Our DFT code, r²SCAN DFPT permittivity and Born charges with their ground state (7 atoms, 147 k-points, further k-points of its own for the field's response): 19 s on 4 vCPUs (AMD EPYC).", "phonopy, phonon spectrum and thermal properties from given force constants (7 atoms): 2 s on 4 vCPUs (Intel Xeon).", "phonopy, phonon density of states from given force constants (7 atoms): 2 s on 4 vCPUs (Intel Xeon).", "Together these used 4.4 vCPU-hours."]}}